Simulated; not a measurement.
{"formula": "C16H11MnN4O3", "space_group": "P-1", "property": "refractive index and optical absorption", "method": {"name": "r²SCAN+rVV10 by independent particles, moved to HSE06's gap, without excitons, local fields, phonons or spin–orbit coupling", "program": "dft", "known_error": "In our tests on three crystals of molecules or rare-gas atoms the refractive index was 6 to 9% too high, partly because their relaxed cells are denser than the measured ones."}, "notes": ["The onsets rest on HSE06's gap, which is too narrow in such crystals, and leave out excitons, which lower a real edge and so take back much of that error, or reverse it. In our two tests, that gap lay 0.3 and 0.4 eV above the measured edge of absorption.", "Coordinates of k are in the reciprocal axes of the conventional cell.", "The remaining notes are on the crystal's structure and ground state.", "In a crystal of molecules, the gap in r²SCAN+rVV10 was typically 35 to 45% narrower than by G₀W₀ in our tests."], "values": {"refractive_index_at_long_wavelengths": 1.89, "electronic_permittivity": 3.59, "refractive_index_at_589_nm": 1.96, "refractive_index_at_589_nm_by_polarisation": {"at 40° from c": 1.78, "at 23° from a": 1.99, "at 49° from b": 2.09}, "birefringence_at_long_wavelengths": 0.274, "birefringence_at_589_nm": 0.308, "abbe_number": 19, "onset_of_direct_absorption_at_1_per_μm_eV": 3.5, "onset_above_band_gap_eV": 0.05, "onset_of_direct_absorption_at_10_per_μm_eV": 4.19, "direct_absorption_at_589_nm_per_μm": 0, "efficiency_of_an_ideal_solar_cell_0.5_μm_thick_by_direct_absorption_percent": 0.8}, "structure": {"cell": {"a": 5.76, "b": 9.537, "c": 13.571, "alpha": 105.28, "beta": 95.23, "gamma": 102.67}, "sites": [["Mn", "2i", 0.2291, 0.2938, 0.0959], ["C", "2i", 0.0008, 0.3186, 0.2135], ["C", "2i", 0.0421, 0.3227, -0.0044], ["C", "2i", 0.0685, 0.8311, 0.8542], ["C", "2i", 0.1282, 0.1032, 0.152], ["C", "2i", 0.2411, 0.3415, 0.2615], ["C", "2i", 0.2846, 0.9339, 0.3466], ["C", "2i", 0.2823, 0.5732, 0.4032], ["C", "2i", 0.2879, 0.8345, 0.5875], ["C", "2i", 0.2954, 0.0655, 0.4254], ["C", "2i", 0.2994, 0.9646, 0.6658], ["C", "2i", 0.3236, 0.2109, 0.2235], ["C", "2i", 0.3861, 0.1972, 0.0064], ["C", "2i", 0.439, 0.4686, 0.1146], ["C", "2i", 0.4825, 0.6834, 0.4597], ["C", "2i", 0.4909, 0.9206, 0.3011], ["C", "2i", 0.4931, 0.8196, 0.5418], ["O", "2i", 0.0795, 0.6602, 0.0703], ["O", "2i", 0.4229, 0.4174, 0.87], ["O", "2i", 0.4877, 0.1302, 0.9495], ["N", "2i", 0.0739, 0.8223, 0.3116], ["N", "2i", 0.3189, 0.3563, 0.5752], ["N", "2i", 0.3721, 0.473, 0.3374], ["N", "2i", 0.3843, 0.483, 0.6488], ["H", "2i", 0.044, 0.1924, 0.639], ["H", "2i", 0.0832, 0.7262, 0.2608], ["H", "2i", 0.1105, 0.6028, 0.7715], ["H", "2i", 0.0917, 0.5586, 0.4045], ["H", "2i", 0.1319, -0.0095, 0.1104], ["H", "2i", 0.1221, 0.7461, 0.5621], ["H", "2i", 0.138, 0.0775, 0.4616], ["H", "2i", 0.1423, 0.9781, 0.7017], ["H", "2i", 0.2418, 0.8847, 0.9016], ["H", "2i", 0.4967, 0.1951, 0.2484], ["H", "2i", 0.4858, 0.8196, 0.2401]], "relaxed_in": "r²SCAN+rVV10", "starting_structure": "a measured one from the Crystallography Open Database"}, "ground_state": {"method": "r²SCAN+rVV10", "program": "dft", "energy_above_hull_meV_per_atom": 294, "magnetic_order": "none"}, "notes_on_the_results": {"notes": ["Every transition is moved up by 0.90 eV, which makes the least direct gap 3.50 eV, as in HSE06. The band gap in HSE06 is 3.45 eV, and without phonons nothing is absorbed between the two.", "The transition across r²SCAN+rVV10's least direct gap, at a point near k = (0.2, −0.49, 0.46), is weak: its Kane energy 2|p|²/m is 0.10 eV, as a mean over polarisations. The first transition at that point whose mean Kane energy is 1 eV or more lies 1.66 eV higher.", "Some polarisation reaches 1 per μm at 3.50 eV, and each has done so by 3.70 eV. But they don't all reach it at once until 4.21 eV.", "Up to 10 eV, the mean ε₂, smoothed by 0.1 eV, has peaks of 1.7 at 4.4 eV, 4.5 at 5.2 eV, 5.6 at 6.4 eV and 1.7 at 8.9 eV.", "The remaining notes are on the crystal's structure and ground state.", "Its volume ends 5% smaller than in the measured structure from which it began. The calculation leaves out thermal and zero-point expansion."]}, "run_times": {"this_property": ["HSE06 single point with band energies (70 atoms, 16 k-points, bands at 5 k-points): 64 s on 32 vCPUs (AMD EPYC).", "r²SCAN+rVV10 single point with independent-particle optics (70 atoms, 30 k-points, 306 bands, k·p interpolation between the k-points): 49 s on 16 vCPUs (AMD EPYC).", "r²SCAN+rVV10 single point with independent-particle optics (70 atoms, 30 k-points, 1 k-point for the optics, 108 empty bands): 27 s on 16 vCPUs (AMD EPYC).", "Together these used 54 vCPU-minutes."]}}